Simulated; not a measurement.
{"film": "amorphous InGaZnO₄", "defect": "one added H", "series": "Added H atoms in amorphous InGaZnO₄, from site to site", "method": "Plane-wave PAW DFT in our DFT code, at the one k-point (¼, ¼, ¼) and at the film's own fixed lattice. r²SCAN found the structures, with the middle of a smooth cutoff at 330 eV in the searches and then at 540 eV. HSE06, DD-PBE0 and HISS are single points at those structures, at 510 eV. DD-PBE0 has 1/ε∞ = 0.276 of exact exchange, by the film's calculated ε∞, and HISS is a double range-separated hybrid. An even number of electrons was relaxed without spin, and then tested for a lower magnetic state in r²SCAN, but in the hybrids only at saddles with a narrow gap. \"HSE06, relaxed\" is no single point, but has each structure converged again in HSE06. At each charge DFT relaxed starting structures about the site, and for a full shell that stayed there a learned potential proposed more. The lowest form at the site was taken, which needn't be the lowest in the cell. Where hops were searched, it then settled, step by step, into any lower minimum that it reaches with its electrons kept, either over less than 0.2 eV or, if that minimum is no hop away, by a way no higher than its lowest hop. Values are for the settled form unless they say otherwise. H was searched throughout one sphere, of radius 3.5 Å about an O, so its forms lie at different places. At +1 it's a hydroxyl. At −1 it was searched as H⁻ on metal, and separately as a hydroxyl beside two electrons that metals trap within 4.2 Å of the H, and a level takes the lower of those in each method unless it says otherwise. That second search mostly began by drawing two metals together as the O between them made way. It had no learned potential, hops or settling, so how fast its form arises is unknown, and charge 0 wasn't started from it. A hop moves an O or H by over 1.5 Å to another site, or changes what an H is bonded to. It keeps any trapped electrons at every minimum and saddle on its way, and in r²SCAN has a barrier back of at least 0.15 eV. Its barrier is r²SCAN's highest saddle over the start, with no zero-point energy or correction for images. Where it has several, those within 0.1 eV of that one were tested too, and some lower ones, as where its prefactor is large. Its rate adds the waiting time over any of them that lengthens the wait by a quarter or more in some method. An untested one may still be the slowest. A rate is along that one way, and counts no time in any minimum but the start. A hop's end may fall further. A single hop may be undone, so these aren't the activation energies of diffusion. Climbing-image nudged elastic bands (NEBs) ran towards the likeliest neighbouring minima. A saddle was sought at each hump, and any that converged was relaxed down both sides, until saddles, or NEBs with no hump, joined the two ends, or a few rounds had run. The lowest hops found are given, with each sort of end in turn. Rates are from harmonic transition-state theory with quantum modes and no thermal expansion, times Skodje and Truhlar's tunnelling factor for a parabolic barrier. A prefactor is one saddle's rate divided by exp(−barrier/kT), so it includes the zero-point energy, which the barrier leaves out. Every method's rate has r²SCAN's prefactor, in which any other mode within 15 cm⁻¹ of zero counts as 15. The modes are the whole cell's, at the lower cutoff. Structures and charges are r²SCAN's. In, Ga and Zn count as bonded to O within 2.65, 2.35 and 2.5 Å, and to H within 2.45, 2.2 and 2.25. A bond to O is broken or made if it passes that by 0.15 Å on both sides. Coordinates are in Å from the O, the vacant site, the H or the middle of two H.", "film's_making": "The film is modelled by 8 cubic, periodic and stoichiometric cells of 168 atoms, with no surface and no hydrogen of their own. A learned potential cooled each from a melt, at 10 K/ps from 1,900 to 700 K, at no pressure. r²SCAN relaxed the cells to zero pressure, though a cube keeps a shear stress of about 1 GPa, and aged them: it put a vacancy (neutral, and +2) or a proton at each O, or a hydride beside each metal atom, relaxed, undid that and relaxed again, and kept any form that was over 0.04 eV lower with no O–O or metal–metal bond. A wider search can still find lower ones. A sputtered or ALD film isn't made so, and its structure may differ.", "known_errors": "At 34 sites r²SCAN's search was repeated with twice the effort and another seed. Of their 50 lowest barriers, 37 stayed within 0.05 eV. The rest moved by a median of 24%, and three several-fold, mostly as the defect began in another form. At the full cutoff and with opposite finite differences, 12 hops' r²SCAN prefactors moved by 0.08 of a decade (root mean square; 20%), but the harmonic approximation itself wasn't tested. Converged again in cells eight times as large, in r²SCAN at the lower cutoff, 61 barriers moved by 0.10 eV (root mean square; 12% of their mean), and most where the defect rearranges the film widely. Nine more had saddles whose filled level lay over r²SCAN's conduction edge or within 0.3 eV of it, and at least four of those ionised. Even with their electrons kept at the defect, the nine fell by 25% on average (17% in HSE06 at those structures), and two by over 75%. At the same structures, 31 r²SCAN barriers differed in VASP by 0.05 eV (root mean square; 6%). Against the RPA at the same structures, 36 barriers of defects with H were on average 12% lower in r²SCAN, and 7 to 8% in HSE06 and DD-PBE0, while HISS's scattered by 12%. For 24 of bare vacancies, the root mean square difference was 5% in HSE06 and DD-PBE0, 10% in r²SCAN and 14% in HISS. ", "lab_check": "We found no measurement of single hops in a film, or of H⁻'s, so only H⁺'s long-range diffusion was tested. For H⁺ in crystalline In₂O₃, HSE06's diffusivity at 450 °C was 6 times the measured one, within our bar of 30 times, but its activation energy was 44% (0.21 eV) too high, which misses our bar of 25%. In amorphous InGaZnO₄, HSE06's diffusivity (a geometric mean of eight cells) was off from four measured ones by a factor of 12 (from the logarithms' root mean square), within the bar of 30, being about 12 times too low at 100 °C and 19 times too high at 400. Its activation energy was 54% (0.44 eV) over the slope through those four, which misses the bar of 25%, and the other methods' were 46 to 68% over. The search was widened after the first comparison, in which HSE06 had a factor of 14 and 61%. The four are from one study, by way of a later paper's figure, of films rich in H whose ratio we took to be 1:1:1, and don't lie on one line: deuterium's slope up to 200 °C is 0.89 eV, and H's from 300 °C is 1.29. In crystalline ZnO, where we set no bar as measured slopes disagree, HSE06's diffusivity at 300 °C was about 85 times two measured ones, which traps may lower. Models of films' anneals and transistors' drift that were built on like calculations have missed their tests against measurements.", "cell": {"atoms": "In24 Ga24 Zn24 O96", "side_Å": 12.93, "film's_density_g/cm³": 5.84}, "site": "cell 2, site 134, an O that was chosen at random, apart from its cell's others", "charges": [{"charge": "+1", "start": {"hydrogen_is": "a hydroxyl", "hydrogen": [{"nearest_O_Å": 0.982, "next_O_Å": 1.81, "between_those_O_Å": 2.63, "nearest_O's_metals": "Ga at 1.91 Å (5 O), In at 2.27 Å (6 O), In at 2.57 Å (6 O)", "Bader_charge_e": 0.6}]}, "search": "16 relaxations at neighbouring places, 42 NEBs and 50 saddles", "hops": [{"hop": "the proton moves to another O", "saddles_on_the_way": 2, "H_moves_Å": [1.91], "film's_change": {"furthest_move": "Zn by 1.01 Å", "move_over_0.5_Å": "2 Zn and 1 In", "bonds_broken": "1 In–O, 1 Ga–O and 3 Zn–O", "bonds_made": "1 In–O, 1 Ga–O and 3 Zn–O"}, "saddle": {"its_unstable_mode_moves_most": "H", "hydrogen": [{"nearest_O_Å": 1.179, "next_O_Å": 1.26, "between_those_O_Å": 2.39, "nearest_O's_metals": "In at 2.18 Å (5 O), In at 2.26 Å (6 O), Zn at 2.38 Å (5 O), In at 2.39 Å (5 O)", "Bader_charge_e": 0.6}], "atoms_within_3.5_Å_of_the_moving_H_xyz": "H 0.00 0.00 0.00; O 1.15 -0.01 -0.27; O -1.21 -0.35 -0.06; In 0.08 -1.63 -1.43; O -0.06 0.28 2.41; Ga -2.15 0.91 -1.08; O -0.57 1.86 -1.70; In 1.31 2.10 -0.78; In -1.22 -1.39 2.03; In 1.94 0.06 1.99; O 0.31 -2.61 0.91; O 2.45 1.86 1.08; O 2.12 -2.41 -1.20; Zn 3.01 -0.56 -1.64; O -0.18 -0.74 -3.40", "imaginary_wavenumber_cm⁻¹": 777}, "end": {"hydrogen_is": "a hydroxyl", "hydrogen": [{"nearest_O_Å": 0.969, "next_O_Å": 2.28, "between_those_O_Å": 2.72, "nearest_O's_metals": "Zn at 2.06 Å (4 O), In at 2.19 Å (6 O), In at 2.27 Å (6 O)", "Bader_charge_e": 0.57}]}, "end_over_the_start_eV": {"r²SCAN": 0.34, "HSE06": 0.42, "DD-PBE0": 0.43, "HISS": 0.48, "HSE06, relaxed": 0.43}, "barrier_eV": {"r²SCAN": 0.5, "HSE06": 0.54, "DD-PBE0": 0.56, "HISS": 0.64, "HSE06, relaxed": 0.53}, "barrier's_range_across_methods": {"eV": 0.14, "percent_of_their_mean": 26}, "zero-point_change_eV": -0.14, "rates": {"100 °C": {"prefactor_THz": 400.0, "log10_of_the_rate_per_second": {"r²SCAN": 7.9, "HSE06": 7.3, "DD-PBE0": 7.1, "HISS": 6.0, "HSE06, relaxed": 7.4}, "range_in_decades": 1.9, "H's_rate_over_D's": 3.4}, "250 °C": {"prefactor_THz": 140.0, "log10_of_the_rate_per_second": {"r²SCAN": 9.4, "HSE06": 9.0, "DD-PBE0": 8.8, "HISS": 8.0, "HSE06, relaxed": 9.0}, "range_in_decades": 1.4, "H's_rate_over_D's": 2.5}, "400 °C": {"prefactor_THz": 81.0, "log10_of_the_rate_per_second": {"r²SCAN": 10.2, "HSE06": 9.9, "DD-PBE0": 9.8, "HISS": 9.1, "HSE06, relaxed": 9.9}, "range_in_decades": 1.1, "H's_rate_over_D's": 2.1}}}, {"hop": "the proton moves to another O", "saddles_on_the_way": 4, "at_the_highest": "H turns on its O", "H_moves_Å": [2.63], "film's_change": {"furthest_move": "Zn by 1.03 Å", "move_over_0.5_Å": "4 Zn and 4 O", "bonds_broken": "2 Ga–O and 5 Zn–O", "bonds_made": "1 Ga–O and 5 Zn–O"}, "saddle": {"its_unstable_mode_moves_most": "H", "hydrogen": [{"nearest_O_Å": 0.962, "next_O_Å": 2.4, "between_those_O_Å": 2.83, "nearest_O's_metals": "Ga at 1.82 Å (4 O), In at 2.28 Å (6 O)", "Bader_charge_e": 0.58}], "atoms_within_3.5_Å_of_the_moving_H_xyz": "H 0.00 0.00 0.00; O 0.48 -0.06 -0.83; Ga -0.20 1.19 -1.96; O 1.63 0.12 1.75; O -2.27 -0.18 -0.80; In 0.62 -1.68 1.74; O -1.47 -0.82 1.89; Zn -2.13 -1.77 0.38; Zn -1.42 1.04 2.41; In 1.91 -1.47 -1.92; O 2.08 -2.57 0.34; O -0.64 -3.21 0.83; O 3.26 -0.04 -1.18; O -1.48 2.49 -1.92; O -2.23 2.63 0.43; O 1.32 2.10 -2.45", "imaginary_wavenumber_cm⁻¹": 574}, "end": {"hydrogen_is": "a hydroxyl", "hydrogen": [{"nearest_O_Å": 0.986, "next_O_Å": 1.74, "between_those_O_Å": 2.54, "nearest_O's_metals": "Zn at 1.94 Å (4 O), In at 2.15 Å (6 O), Zn at 2.22 Å (4 O)", "Bader_charge_e": 0.62}]}, "end_over_the_start_eV": {"r²SCAN": 0.24, "HSE06": 0.29, "DD-PBE0": 0.3, "HISS": 0.37, "HSE06, relaxed": 0.27}, "barrier_eV": {"r²SCAN": 0.65, "HSE06": 0.68, "DD-PBE0": 0.69, "HISS": 0.73, "HSE06, relaxed": 0.67}, "barrier's_range_across_methods": {"eV": 0.08, "percent_of_their_mean": 11}, "zero-point_change_eV": -0.06, "other_saddles_that_slow_it": [{"over_r²SCAN's_highest_eV": {"r²SCAN": -0.22, "HSE06": -0.25, "DD-PBE0": -0.24, "HISS": -0.22}, "imaginary_wavenumber_cm⁻¹": 728, "zero-point_change_eV": -0.14, "prefactor_THz": {"100 °C": 190.0, "250 °C": 55.0, "400 °C": 30.0}}, {"over_r²SCAN's_highest_eV": {"r²SCAN": -0.28, "HSE06": -0.27, "DD-PBE0": -0.27, "HISS": -0.23}, "imaginary_wavenumber_cm⁻¹": 17, "zero-point_change_eV": -0.04, "prefactor_THz": {"100 °C": 24.0, "250 °C": 20.0, "400 °C": 18.0}}], "rates": {"100 °C": {"prefactor_THz": 520.0, "log10_of_the_rate_per_second": {"r²SCAN": 5.9, "HSE06": 5.5, "DD-PBE0": 5.4, "HISS": 4.8, "HSE06, relaxed": 5.6}, "range_in_decades": 1.0, "H's_rate_over_D's": 1.5}, "250 °C": {"prefactor_THz": 420.0, "log10_of_the_rate_per_second": {"r²SCAN": 8.3, "HSE06": 8.0, "DD-PBE0": 8.0, "HISS": 7.5, "HSE06, relaxed": 8.1}, "range_in_decades": 0.8, "H's_rate_over_D's": 1.5}, "400 °C": {"prefactor_THz": 390.0, "log10_of_the_rate_per_second": {"r²SCAN": 9.5, "HSE06": 9.4, "DD-PBE0": 9.3, "HISS": 8.9, "HSE06, relaxed": 9.4}, "range_in_decades": 0.6, "H's_rate_over_D's": 1.5}}, "notes": ["Its rates, and H's over D's (in r²SCAN), count the other saddles given too, while the barrier and the prefactor beside them are those of r²SCAN's highest alone. A height over it is from single points at both saddles, as the search left them, with spin tested only at a narrow gap. Relaxed HSE06 takes HSE06's."]}, {"hop": "the proton moves to another O", "saddles_on_the_way": 5, "H_moves_Å": [2.94], "film's_change": {"furthest_move": "Zn by 0.97 Å", "move_over_0.5_Å": "2 Zn", "bonds_broken": "2 Zn–O", "bonds_made": "1 In–O and 3 Zn–O"}, "saddle": {"its_unstable_mode_moves_most": "H", "hydrogen": [{"nearest_O_Å": 1.175, "next_O_Å": 1.28, "between_those_O_Å": 2.45, "nearest_O's_metals": "Ga at 1.91 Å (5 O), In at 2.17 Å (6 O)", "Bader_charge_e": 0.62}], "atoms_within_3.5_Å_of_the_moving_H_xyz": "H 0.00 0.00 0.00; O -0.58 0.99 -0.27; O 0.79 -0.94 0.38; In 1.35 1.94 -0.03; In -0.49 -2.56 -0.11; O 2.00 0.61 -1.60; O -1.81 -1.47 1.27; Zn 0.54 -0.06 -2.64; O -0.72 -1.65 -2.15; Zn 2.50 -1.15 -0.62; Ga -2.79 -0.26 0.41; In 1.12 -0.87 2.52; O 1.86 1.01 2.05; Ga -1.69 2.09 -1.36; O -0.35 1.73 -2.99", "imaginary_wavenumber_cm⁻¹": 830}, "end": {"hydrogen_is": "a hydroxyl", "hydrogen": [{"nearest_O_Å": 1.007, "next_O_Å": 1.75, "between_those_O_Å": 2.75, "nearest_O's_metals": "Ga at 1.93 Å (4 O), Ga at 2.27 Å (5 O), In at 2.33 Å (6 O)", "Bader_charge_e": 0.62}]}, "end_over_the_start_eV": {"r²SCAN": 0.39, "HSE06": 0.49, "DD-PBE0": 0.52, "HISS": 0.66, "HSE06, relaxed": 0.48}, "barrier_eV": {"r²SCAN": 0.93, "HSE06": 0.98, "DD-PBE0": 0.99, "HISS": 1.05, "HSE06, relaxed": 0.98}, "barrier's_range_across_methods": {"eV": 0.12, "percent_of_their_mean": 13}, "zero-point_change_eV": -0.16, "other_saddles_that_slow_it": [{"over_r²SCAN's_highest_eV": {"r²SCAN": -0.03, "HSE06": -0.06, "DD-PBE0": -0.07, "HISS": -0.14}, "imaginary_wavenumber_cm⁻¹": 161, "zero-point_change_eV": -0.05, "prefactor_THz": {"100 °C": 11.0, "250 °C": 9.0, "400 °C": 8.6}}], "rates": {"100 °C": {"prefactor_THz": 240.0, "log10_of_the_rate_per_second": {"r²SCAN": 0.8, "HSE06": 0.5, "DD-PBE0": 0.5, "HISS": 0.0, "HSE06, relaxed": 0.4}, "range_in_decades": 0.8, "H's_rate_over_D's": 1.5}, "250 °C": {"prefactor_THz": 77.0, "log10_of_the_rate_per_second": {"r²SCAN": 4.2, "HSE06": 3.9, "DD-PBE0": 3.9, "HISS": 3.6, "HSE06, relaxed": 3.9}, "range_in_decades": 0.6, "H's_rate_over_D's": 1.5}, "400 °C": {"prefactor_THz": 42.0, "log10_of_the_rate_per_second": {"r²SCAN": 6.1, "HSE06": 5.8, "DD-PBE0": 5.8, "HISS": 5.6, "HSE06, relaxed": 5.8}, "range_in_decades": 0.5, "H's_rate_over_D's": 1.4}}, "notes": ["Its rates, and H's over D's (in r²SCAN), count the other saddle given too, while the barrier and the prefactor beside them are those of r²SCAN's highest alone. A height over it is from single points at both saddles, as the search left them, with spin tested only at a narrow gap. Relaxed HSE06 takes HSE06's."]}]}, {"charge": "−1", "start": {"hydrogen_is": "H on metal", "hydrogen": [{"nearest_O_Å": 2.596, "its_metals": "Ga at 1.70 Å (5 O), Zn at 1.79 Å (3 O)", "Bader_charge_e": -0.47}]}, "search": "43 relaxations at neighbouring places, 16 NEBs and 19 saddles", "ionising": "It can give electrons to the conduction band, as it becomes a hydroxyl. In r²SCAN the lowest such way found has its top 1.30 eV over the start. That is only an upper bound, and has no rate, since the band lies well over its true edge at this k-point.", "hops": [{"hop": "H moves among the metals", "saddles_on_the_way": 1, "H_moves_Å": [2.15], "film's_change": {"furthest_move": "O by 1.98 Å", "move_over_0.5_Å": "7 O, 4 Ga, 4 Zn and 2 In", "bonds_broken": "2 In–O, 2 Ga–O and 4 Zn–O", "bonds_made": "3 In–O, 3 Ga–O and 4 Zn–O"}, "saddle": {"its_unstable_mode_moves_most": "H", "hydrogen": [{"nearest_O_Å": 2.432, "its_metals": "Zn at 1.63 Å (4 O), In at 2.17 Å (6 O)", "Bader_charge_e": -0.42}], "atoms_within_3.5_Å_of_the_moving_H_xyz": "H 0.00 0.00 0.00; Zn -1.00 0.29 1.25; In 0.92 -1.95 0.30; O 0.82 -1.41 -1.80; O 2.28 -0.42 0.73; O -1.62 -1.66 0.97; O 0.24 1.76 1.90; Ga 0.08 0.04 -2.61; O -1.81 -0.89 -1.86; O -2.05 2.05 -0.62; Zn -1.84 -2.51 -0.64; Ga -2.77 0.67 -1.62; In 2.13 0.90 2.33; Zn 1.01 3.11 0.66; O -0.98 1.58 -2.81; O -2.73 1.03 1.79", "imaginary_wavenumber_cm⁻¹": 107}, "end": {"hydrogen_is": "H on metal", "hydrogen": [{"nearest_O_Å": 2.699, "its_metals": "Zn at 1.62 Å (3 O), In at 1.90 Å (5 O)", "Bader_charge_e": -0.44}]}, "end_over_the_start_eV": {"r²SCAN": -0.26, "HSE06": -0.18, "DD-PBE0": -0.17, "HISS": -0.16, "HSE06, relaxed": -0.17}, "barrier_eV": {"r²SCAN": 0.79, "HSE06": 0.9, "DD-PBE0": 0.92, "HISS": 1.0, "HSE06, relaxed": 0.89}, "barrier's_range_across_methods": {"eV": 0.21, "percent_of_their_mean": 23}, "zero-point_change_eV": -0.04, "rates": {"100 °C": {"prefactor_THz": 72.0, "log10_of_the_rate_per_second": {"r²SCAN": 3.2, "HSE06": 1.8, "DD-PBE0": 1.4, "HISS": 0.3, "HSE06, relaxed": 1.8}, "range_in_decades": 2.8, "H's_rate_over_D's": 1.1}, "250 °C": {"prefactor_THz": 63.0, "log10_of_the_rate_per_second": {"r²SCAN": 6.2, "HSE06": 5.2, "DD-PBE0": 4.9, "HISS": 4.2, "HSE06, relaxed": 5.2}, "range_in_decades": 2.0, "H's_rate_over_D's": 1.1}, "400 °C": {"prefactor_THz": 59.0, "log10_of_the_rate_per_second": {"r²SCAN": 7.8, "HSE06": 7.1, "DD-PBE0": 6.9, "HISS": 6.3, "HSE06, relaxed": 7.1}, "range_in_decades": 1.6, "H's_rate_over_D's": 1.1}}}, {"hop": "H moves among the metals", "saddles_on_the_way": 1, "H_moves_Å": [4.58], "film's_change": {"furthest_move": "Zn by 1.29 Å", "move_over_0.5_Å": "3 Zn and 2 O", "bonds_broken": "1 Ga–O and 3 Zn–O", "bonds_made": "1 In–O, 2 Ga–O and 1 Zn–O"}, "saddle": {"its_unstable_mode_moves_most": "H", "hydrogen": [{"nearest_O_Å": 2.154, "its_metals": "Ga at 1.71 Å (4 O), Zn at 1.72 Å (4 O)", "Bader_charge_e": -0.46}], "atoms_within_3.5_Å_of_the_moving_H_xyz": "H 0.00 0.00 0.00; Ga -0.55 0.75 -1.44; Zn 1.12 0.55 1.18; O 1.33 -1.47 0.85; O 0.52 -0.63 -2.12; O -2.10 0.83 -0.44; O -0.57 1.38 1.87; O 0.25 2.30 -0.75; Ga -2.04 0.35 1.37; Zn 0.95 -2.17 -0.92; Ga 0.07 -1.83 2.28; O -1.68 -1.33 2.03; Ga -0.58 2.97 0.82; O 2.46 1.83 1.64; O 1.02 -0.57 3.28", "imaginary_wavenumber_cm⁻¹": 75}, "end": {"hydrogen_is": "H on metal", "hydrogen": [{"nearest_O_Å": 2.556, "its_metals": "Ga at 1.69 Å (3 O), Zn at 1.74 Å (3 O)", "Bader_charge_e": -0.45}]}, "end_over_the_start_eV": {"r²SCAN": 0.06, "HSE06": 0.16, "DD-PBE0": 0.19, "HISS": 0.32}, "barrier_eV": {"r²SCAN": 1.7, "HSE06": 1.7, "DD-PBE0": 1.72, "HISS": 1.81, "HSE06, relaxed": 1.69}, "barrier's_range_across_methods": {"eV": 0.12, "percent_of_their_mean": 7}, "zero-point_change_eV": 0.0, "rates": {"100 °C": {"prefactor_THz": 27.0, "log10_of_the_rate_per_second": {"r²SCAN": -9.5, "HSE06": -9.6, "DD-PBE0": -9.8, "HISS": -11.0, "HSE06, relaxed": -9.5}, "range_in_decades": 1.6, "H's_rate_over_D's": 0.9}, "250 °C": {"prefactor_THz": 31.0, "log10_of_the_rate_per_second": {"r²SCAN": -2.9, "HSE06": -2.9, "DD-PBE0": -3.1, "HISS": -4.0, "HSE06, relaxed": -2.8}, "range_in_decades": 1.1, "H's_rate_over_D's": 0.9}, "400 °C": {"prefactor_THz": 33.0, "log10_of_the_rate_per_second": {"r²SCAN": 0.8, "HSE06": 0.8, "DD-PBE0": 0.6, "HISS": 0.0, "HSE06, relaxed": 0.8}, "range_in_decades": 0.9, "H's_rate_over_D's": 0.9}}, "notes": ["At the end, relaxing in HSE06 led to another structure, with a move of 0.7 Å, so that has no value."]}]}], "note_on_the_runs": "A run of rough relaxations has up to four, with the time of all and the steps of the longest.", "run_times": ["rough r²SCAN relaxations of a search, in our DFT code, 16 runs (169 atoms): 85 to 447 s each on 8 vCPUs (AMD EPYC).", "rough r²SCAN bands, with their saddles and descents, in our DFT code, 58 runs (169 atoms): 89 to 2,294 s each on 8 vCPUs (AMD EPYC, Intel Xeon).", "r²SCAN saddle search and single point, in our DFT code, 6 runs (169 atoms): 241 to 543 s each on 8 vCPUs (AMD EPYC).", "single points in HSE06, DD-PBE0, HISS, with the search for lower states, in our DFT code, 3 runs (169 atoms): 42 to 52 s each on one H100.", "HSE06 saddle search and single point, in our DFT code, 5 runs (169 atoms): 28 to 34 s each on one H200.", "r²SCAN relaxation and single point, in our DFT code, 5 runs (169 atoms): 201 to 253 s each on 8 vCPUs (AMD EPYC).", "single points in HSE06, DD-PBE0, HISS, with the search for lower states, in our DFT code, 7 runs (169 atoms): 38 to 55 s each on one H200.", "HSE06 relaxation and single point, in our DFT code, 5 runs (169 atoms): 26 to 32 s each on one H200.", "the whole cell's rough r²SCAN force constants, by finite differences, in our DFT code, 6 runs (169 atoms): 159 to 430 s each on one H200.", "the whole cell's rough r²SCAN force constants, by finite differences, in our DFT code, 4 runs (169 atoms): 188 to 201 s each on one H100.", "single points in r²SCAN, HSE06, DD-PBE0, HISS, with the search for lower states, in our DFT code, 5 runs (169 atoms): 44 to 59 s each on one H100."]}